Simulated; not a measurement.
{"formula": "CaTi4O9", "space_group": "P4/n", "property": "band gap under pressure", "method": {"name": "r²SCAN, from cells of slightly less and more volume with the shape and atoms relaxed, at 0 K", "program": "dft", "known_error": "In our tests of r²SCAN on nine mostly stiff crystals without moments, the gap's dE/d ln V was on average 1.0 eV from the measured one and its dE/dP 7 meV per GPa, though a soft crystal's error per GPa can be many times that."}, "notes": ["The remaining notes are on the crystal's structure and ground state.", "In a wide-gap oxide of Ti, V, Nb, Ta, Mo or W, the gap in r²SCAN is typically 0 to 15% below the measured edge of absorption, by our tests."], "caution": "Some of these results are doubtful; see the notes after them.", "structure": {"origin_choice": 2, "cell": {"a": 8.44, "c": 4.784}, "sites": [["Ca", "2c", 0.25, 0.25, 0.3318], ["Ti", "8g", 0.0384, 0.657, 0.1445], ["O", "2a", 0.25, 0.75, 0], ["O", "8g", -0.0028, 0.3235, 0.515], ["O", "8g", 0.0434, 0.1452, 0.0067]], "relaxed_in": "r²SCAN", "starting_structure": "a calculated one from the Materials Project"}, "values": {"gap_slope_with_pressure_meV_per_GPa": -88.3, "gap_slope_with_log_volume_eV": 2.83, "least_direct_gap_slope_with_log_volume_eV": null, "hydrostatic_bulk_modulus_GPa": 32.0}, "ground_state": {"method": "r²SCAN", "program": "dft", "energy_above_hull_meV_per_atom": 114, "band_gap_eV": 3.03, "magnetic_order": "none"}, "notes_on_the_results": {"notes": ["With 2% less and more volume (steps of 0.02 in ln V), and the shape and atoms relaxed, the pressure changes by +0.67 and −0.61 GPa, which is a bulk modulus of 32.0 GPa. Each 1% of volume changes a by 0.13% and c by 0.74%.", "The r²SCAN gap changes by −59 meV when squeezed and by +54 meV when stretched, so dE/d ln V is 2.83 eV and dE/dP is −88.3 meV per GPa.", "The least direct gap changes by −42 meV when squeezed and by +31 meV when stretched. Those make no single slope. The squeezed side alone gives a dE/d ln V of 2.10 eV and the stretched side 1.56, and neither counts as a result.", "The remaining notes are on the crystal's structure and ground state.", "Another structure of this formula, one built by analogy in space group Pmmn, lies 83 meV per atom below the crystal."]}, "run_times": {"this_property": ["r²SCAN relaxation in a fixed cell, 5 runs (28 atoms, 128 k-points): from 16 s (2 steps) to 32 s (5 steps) on 16 vCPUs (AMD EPYC), summing to 2.0 min.", "r²SCAN single point with band energies, 3 runs (28 atoms): from 11 s (24 k-points, bands at 34 k-points) to 15 s (24 k-points, bands at 35 k-points) on 16 vCPUs (AMD EPYC), summing to 38 s.", "Together these used 42 vCPU-minutes."]}}